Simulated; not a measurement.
{"formula": "La2O3", "space_group": "P-3m1", "property": "a first look at the mean thermal expansion and, from orthorhombic up, each axis's", "method": {"name": "quasi-harmonic phonons in a learned potential, starting from the crystal as relaxed in r²SCAN", "program": "the learned potential PET-OMat", "settings": {"potential": "PET-OMat"}, "run_in": "PET-OMat", "by_quantity": ["bulk modulus: PET-OMat, Reuss's bound at 300 K, on a structure that the potential relaxed and DFT didn't", "Grüneisen parameter: PET-OMat, quasi-harmonic to first order, on a structure that the potential relaxed and DFT didn't, at 300 K", "heat capacity: PET-OMat, quasi-harmonic to first order, at constant pressure, on a structure that the potential relaxed and DFT didn't, at 300 K", "linear thermal expansion: PET-OMat, quasi-harmonic to first order, on a structure that the potential relaxed and DFT didn't, at 300 K; a mean over directions", "mean linear thermal expansion: PET-OMat, quasi-harmonic to first order, on a structure that the potential relaxed and DFT didn't; a mean over directions"], "in_general": "The potential, not DFT, relaxes the crystal, whose phonons are calculated with it pulled and pushed. Grüneisen's relation gives the expansion, at the volume of 0 K. A potential's phonons can change erratically with strain. Which axis expands most is often wrong. The potential gives the forces and stresses. Our own scripts relax the crystal and take its compliance and force constants by finite differences, phonopy interpolates those, and the scripts sum over the modes.", "caveats": ["This first-order formula was chosen here over the full quasi-harmonic one because it matched measured expansions better, and this crystal may have been among those compared."]}, "caution": "Some of these results are doubtful; see the notes after them.", "structure": {"cell": {"a": 3.935, "c": 6.126}, "sites": [["La", "2d", "1/3", "2/3", 0.2461], ["O", "1a", 0, 0, 0], ["O", "2d", "1/3", "2/3", 0.6461]], "relaxed_in": "r²SCAN", "starting_structure": "a calculated one from the Materials Project"}, "values": {"mean_linear_thermal_expansion_at_300_K_by_a_learned_potential_in_10⁻⁶/K": 15.7, "mean_linear_thermal_expansion_from_300_to_1000_K_by_a_learned_potential_in_10⁻⁶/K": 16.6, "mean_Grüneisen_parameter_at_300_K_by_a_learned_potential": 2.27, "thermal_pressure_coefficient_at_300_K_by_a_learned_potential_in_MPa/K": 4.92, "Reuss_bulk_modulus_at_300_K_by_a_learned_potential_in_GPa": "99.0 (and 108.0 at 0 K without vibrations)", "heat_capacity_at_constant_pressure_at_300_K_by_a_learned_potential_in_J/(K·mol_of_atoms)": 22.5, "thermal_expansion_along_a_at_300_K_by_a_learned_potential_in_10⁻⁶/K": 14.8, "thermal_expansion_along_b_at_300_K_by_a_learned_potential_in_10⁻⁶/K": 14.8, "thermal_expansion_along_c_at_300_K_by_a_learned_potential_in_10⁻⁶/K": 17.5}, "notes_on_the_results": {"notes": ["Thermal expansion, quasi-harmonic to first order, in the learned potential PET-OMat, which learned PBE. The potential itself relaxed the crystal, to 16.58 Å³ per atom, and every value here is for that structure, which DFT didn't relax. The phonons are on a dense mesh, with the crystal pulled and pushed a little. The axes are those of its cell in P-3m1, with a = 3.94 and c = 6.17 Å. The values along them are very unsure: the length of our pulls alone can part two equivalent directions by 10 × 10⁻⁶/K, as it did when hcp Zr was treated as orthorhombic. It leaves out electrons, spins, defects, melting and other changes of phase, and any anharmonicity beyond the modes' shift with strain.", "At 300 K the mean linear coefficient is 15.7 × 10⁻⁶/K: 14.8 across c and 17.5 along c. The mean coefficient is 10.6 at 100 K, 14.4 at 200 K, 16.2 at 400 K, 16.5 at 500 K, 16.8 at 700 K and 16.9 at 1000 K, and averages 16.6 from 300 to 1000 K. The modes and the stiffness are kept as at 0 K, so a real crystal's coefficient usually rises further when hot.", "At 300 K the coefficient is the mean Grüneisen parameter, 2.27, times the heat capacity, 2.17 J/(K cm³), over three times the bulk modulus, 104.5 GPa by Reuss's bound, all at the volume that zero-point motion gives at 0 K. The first two multiply to the thermal pressure coefficient, by which the pressure rises at fixed volume: 4.92 MPa/K.", "The lowest third of the modes, at 95 cm⁻¹ on average and with 85% of their kinetic energy on La, have a Grüneisen parameter of 3.42, and add 8.9 × 10⁻⁶/K to the mean coefficient. For the middle third (219 cm⁻¹, 68% on O) those are 1.91 and 4.6, and for the highest (405 cm⁻¹, 97% on O) 1.17 and 2.3.", "If the cell were held, the thermal pressure would grow by 5.79 across c and 4.38 along c, in MPa/K. The compliances that turn that into strain, at the volume of 0 K, are S₁₁ + S₁₂ = 4.81, S₁₃ = −2.97 and S₃₃ = 11.8 per TPa.", "Zero-point motion changes the static crystal's volume by +0.65%, and warming to 300 K by a further +1.01%. That takes the bulk modulus from the static crystal's 108.0 GPa to 99.0. The heat capacity at 300 K is 21.8 J/(K·mol of atoms) at constant volume, and 22.5 at constant pressure."], "on_the_method": {"caveats": ["The phonons are on a dense mesh, with the crystal pulled and pushed a little. The axes are those of its cell in P-3m1, with a = 3.94 and c = 6.17 Å. The values along them are very unsure: the length of our pulls alone can part two equivalent directions by 10 × 10⁻⁶/K, as it did when hcp Zr was treated as orthorhombic. It leaves out electrons, spins, defects, melting and other changes of phase, and any anharmonicity beyond the modes' shift with strain."]}}, "run_times": {"this_calculation": ["The learned potential PET-OMat, relaxation (5 atoms): 11 s on 4 vCPUs (AMD EPYC).", "The learned potential PET-OMat, relaxation, and quasi-harmonic phonons in supercells (5-atom unit cell): 37 s on 4 vCPUs (AMD EPYC).", "Together these used 3.2 vCPU-minutes."]}}